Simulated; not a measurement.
{"formula": "La2MoTe3O12", "space_group": "Pnma", "property": "band gap under pressure", "method": {"name": "r²SCAN, from cells of slightly less and more volume with the shape and atoms relaxed, at 0 K", "program": "dft", "known_error": "In our tests of r²SCAN on nine mostly stiff crystals without moments, the gap's dE/d ln V was on average 1.0 eV from the measured one and its dE/dP 7 meV per GPa, though a soft crystal's error per GPa can be many times that."}, "notes": ["The slopes leave out spin–orbit coupling, which can change them.", "The remaining notes are on the crystal's structure and ground state.", "In a wide-gap oxide of Ti, V, Nb, Ta, Mo or W, the gap in r²SCAN is typically 0 to 15% below the measured edge of absorption, by our tests."], "caution": "Some of these results are doubtful; see the notes after them.", "values": {"gap_slope_with_pressure_meV_per_GPa": -7.2, "gap_slope_with_log_volume_eV": 0.37, "least_direct_gap_slope_with_log_volume_eV": 0.18, "hydrostatic_bulk_modulus_GPa": 51.6}, "structure": {"cell": {"a": 7.378, "b": 11.71, "c": 13.64}, "sites": [["La", "8d", 0.0944, 0.084, 0.1303], ["Mo", "4c", 0.3566, 0.25, 0.5952], ["Te", "4c", 0.0345, 0.25, 0.3801], ["Te", "8d", 0.1563, 0.5446, 0.3785], ["O", "4c", 0.0126, 0.25, 0.2433], ["O", "4c", 0.1215, 0.25, 0.5834], ["O", "4c", 0.2886, 0.25, 0.0873], ["O", "4c", 0.4503, 0.25, 0.4737], ["O", "8d", 0.0246, 0.5684, 0.6003], ["O", "8d", 0.0719, 0.6274, 0.1609], ["O", "8d", 0.1764, -0.0024, 0.9725], ["O", "8d", 0.2271, 0.5406, 0.7813]], "relaxed_in": "r²SCAN", "starting_structure": "a measured one from the Crystallography Open Database"}, "ground_state": {"method": "r²SCAN", "program": "dft", "energy_above_hull_meV_per_atom": 0, "band_gap_eV": 3.97, "band_gap_with_spin_orbit_eV": 3.95, "magnetic_order": "none"}, "notes_on_the_results": {"notes": ["With 2% less and more volume (steps of 0.02 in ln V), and the shape and atoms relaxed, the pressure changes by +1.08 and −0.99 GPa, which is a bulk modulus of 51.6 GPa. Each 1% of volume changes a by 0.31%, b by 0.22% and c by 0.48%.", "The r²SCAN gap changes by −10 meV when squeezed and by +5 meV when stretched, so dE/d ln V is 0.37 eV and dE/dP is −7.2 meV per GPa. The two sides differ, so that slope is rough.", "The least direct gap changes by −5 meV when squeezed and by +2 meV when stretched, so its dE/d ln V is 0.18 eV and its dE/dP is −3.4 meV per GPa. The two sides differ, so that slope is rough.", "A slope of under 1 eV in the volume is within the method's error, so even its sign is unsure."]}, "run_times": {"this_property": ["r²SCAN relaxation in a fixed cell, 6 runs (72 atoms, 54 k-points): from 56 s (5 steps) to 4.5 min (8 steps) on 16 vCPUs, summing to 18 min.", "r²SCAN single point with band energies, 3 runs (72 atoms, bands at 22 k-points): from 49 s to 85 s (both of those: 12 k-points) on 16 vCPUs (Intel Xeon), summing to 3.2 min.", "Together these used 5.6 vCPU-hours."]}}